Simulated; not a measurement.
{"formula": "KTlPaCl6", "space_group": "P-31c", "property": "orbital make-up of the electronic states", "method": {"name": "r²SCAN+rVV10, with Löwdin's projections of the states", "program": "our DFT code", "known_error": "In our tests on 61 crystals, our DFT code and VASP agreed within 0.05 eV on a centre and 1 point on a share nine times in ten, but another choice of orbitals often changes a share by 10 to 60% of itself, and typically moves a centre by 0.1 eV, or by 0.3 for an early metal's d and 0.7 for a metal's p."}, "notes": ["Our DFT code projects the states on free atoms' orbitals, made orthogonal by Löwdin's method, and our own script averages over energy, so counts and shares are approximate.", "A shell's centre is the mean energy of the middle 80% of its filled states, over all its element's atoms, and its marks are the means around their 10% and 90% points. Its count includes its share of the bonds, so a formally empty shell has one too.", "Energies are from the valence-band top, and states are counted down to −12 eV, or −17 for K 3p, Tl 6s, Tl 6p, Pa 6d and Cl 3p. A shell may have gaps between its marks, so its centre is a mean and needn't be a level. Weight in a distant band can pull a mark far out, and the centre too.", "In reality the 5f states of Pa are much changed by spin–orbit coupling and by correlation, which are left out, so their figures are only a rough guide.", "The shares of the highest filled and the lowest empty state are means over any states that are degenerate with them. Those within 0.3 eV can differ, since a flatter band nearby can outweigh that state.", "The rest of the states lies in shells that aren't named, such as most elements' outer s, or in no orbital, as between the atoms. Most metals' empty p shells aren't projected on, so their neighbours' counts and shares take in part of that weight.", "The d shell of Pa is wide enough to take in part of the neighbours' states, so its weight in the filled states can be too high.", "These states are calculated without spin–orbit coupling, which would split Tl 6p.", "The remaining notes are on the crystal's structure and ground state.", "Few compounds of Pa have been made, so a missing competing phase is likelier than usual.", "A partly filled 5f shell has several states in r²SCAN, and a calculation can end in one that is up to 0.1 eV per atom above the lowest, with another gap and another ranking of the magnetic orders.", "r²SCAN puts the filled 5f levels of protactinium too high and the empty ones too low, so the real gap may be much wider than r²SCAN's, as it was by 1.5 to 2 eV in our tests of three dioxides.", "With spin–orbit coupling a gap in r²SCAN+rVV10 is usually too narrow, so it needn't be nearer the real one than the gap without.", "r²SCAN+rVV10 can choose the wrong magnetic order, or give one to a crystal that really has none."], "caution": "The crystal's structure or ground state is in some doubt; see the notes after the results.", "structure": {"cell": {"a": 7.682, "c": 11.959}, "sites": [["K", "2c", "1/3", "2/3", 0.25], ["Tl", "2b", 0, 0, 0], ["Pa", "2d", "2/3", "1/3", 0.25], ["Cl", "12i", 0.0448, 0.3843, 0.6252]], "relaxed_in": "r²SCAN+rVV10", "starting_structure": "a calculated one from the Alexandria database"}, "values": {"filled_shells": {"K 3p": {"electrons_per_atom": 6.0, "centre_eV": -13.99, "lower_mark_eV": -14.0, "upper_mark_eV": -14.0}, "Tl 6s": {"electrons_per_atom": 2.0, "centre_eV": -5.07, "lower_mark_eV": -6.4, "upper_mark_eV": -2.7}, "Tl 6p": {"electrons_per_atom": 0.6, "centre_eV": null, "lower_mark_eV": null, "upper_mark_eV": -3.9}, "Pa 6d": {"electrons_per_atom": 2.1, "centre_eV": null, "lower_mark_eV": null, "upper_mark_eV": -4.2}, "Pa 5f": {"electrons_per_atom": 1.8, "centre_eV": -1.59, "lower_mark_eV": -4.0, "upper_mark_eV": 0.0}, "Cl 3p": {"electrons_per_atom": 5.4, "centre_eV": -4.05, "lower_mark_eV": -5.1, "upper_mark_eV": -3.3}}, "shares_within_0.3_eV_of_the_valence_band_top_percent": {"Pa 5f": 100}, "shares_within_0.3_eV_of_the_conduction_band_bottom_percent": {"Pa 5f": 86, "Cl 3p": 9, "Tl 6p": 1, "the rest": 3}, "shares_of_the_highest_filled_state_percent": {"Pa 5f": 100}, "shares_of_the_lowest_empty_state_percent": {"Pa 5f": 85, "Cl 3p": 8, "Tl 6p": 3, "the rest": 4}, "other_spins_edge_below_the_valence_band_top_eV": 2.33, "other_spins_edge_above_the_conduction_band_bottom_eV": 0.35, "top_and_bottom_have_opposite_spins": false}, "ground_state": {"method": "r²SCAN+rVV10", "program": "our DFT code", "energy_above_hull_meV_per_atom": 33, "magnetic_order": "ferromagnetic", "kind_of_order_is_decided_in_this_method": false}, "notes_on_the_results": {"notes": ["Part of Tl 6p lies far down, among the s bands, which pull its lower mark down to −16.1 eV, and can pull its centre too, which comes out at −6.63 eV, so neither is given as a value.", "Part of Pa 6d lies far down, among the s bands, which pull its lower mark down to −16.4 eV, and can pull its centre too, which comes out at −6.89 eV, so neither is given as a value.", "The highest energy at which K 3p holds most of the states is −13.97 eV, and the next band begins 2.25 eV above that.", "The remaining notes are on the crystal's structure and ground state.", "The ground state's moments on protactinium are the spins alone, without the orbital moments that spin–orbit coupling brings. The real moments on protactinium, and their order, may be quite different, or they may vanish.", "The magnetic order is undecided, since the lowest states are too close to rank with confidence. The spins lie 7.4 Å or more apart and hardly couple, so they would be paramagnetic at all but the lowest temperatures."]}, "run_times": {"this_property": ["Our DFT code, r²SCAN+rVV10 single point with density of states (18 atoms, 48 k-points, 405-point k-mesh for the density of states, spin-polarised): 96 s on 16 vCPUs (Intel Xeon)."]}}